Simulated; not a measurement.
{"formula": "Ge2SiSe6", "space_group": "C2/c", "property": "refractive index and optical absorption", "method": {"name": "r²SCAN+rVV10 by independent particles, moved to HSE06's gap, without excitons, local fields, phonons or spin–orbit coupling", "program": "dft", "known_error": "In our tests on 54 crystals with direct gaps over 1.2 eV, it missed the refractive index measured below the gap by 3% on average, while Abbe numbers were about a quarter too high, and absorption near the edge was often only half the measured."}, "notes": ["The onsets share the error of HSE06's gap. In our tests on 150 semiconductors to which it gave 1 to 4 eV, HSE06 missed the measured gap by 0.3 eV on average, and was up to about 1 eV too narrow in ionic ones.", "Coordinates of k are in the reciprocal axes of the conventional cell.", "The remaining notes are on the crystal's structure and ground state.", "The gap in r²SCAN+rVV10 is typically 20 to 30% too narrow, by our tests."], "caution": "Some of these results are doubtful; see the notes after them.", "structure": {"cell": {"a": 13.059, "b": 13.3, "c": 6.125, "beta": 115.54}, "sites": [["Ge", "8f", 0.2129, 0.0855, 0.3694], ["Si", "4e", 0, 0.301, 0.25], ["Se", "8f", 0.0974, 0.4013, 0.5819], ["Se", "8f", 0.1134, 0.2216, 0.1092], ["Se", "8f", 0.1529, 0.0737, 0.6799]], "relaxed_in": "r²SCAN+rVV10", "starting_structure": "a calculated one from the Alexandria database"}, "values": {"refractive_index_at_long_wavelengths": 2.66, "electronic_permittivity": 7.07, "refractive_index_at_589_nm": 3.0, "refractive_index_at_589_nm_by_polarisation": {"at 13° from c": 2.88, "along b": 3.04, "at 12° from a": 3.07}, "birefringence_at_long_wavelengths": 0.13, "birefringence_at_589_nm": 0.196, "abbe_number": null, "onset_of_direct_absorption_at_1_per_μm_eV": 2.26, "onset_above_band_gap_eV": 0.27, "onset_of_direct_absorption_at_10_per_μm_eV": 2.67, "direct_absorption_at_589_nm_per_μm": 0.097, "efficiency_of_an_ideal_solar_cell_0.5_μm_thick_by_direct_absorption_percent": 15.5}, "ground_state": {"method": "r²SCAN+rVV10", "program": "dft", "energy_above_hull_meV_per_atom": 51, "magnetic_order": "none"}, "notes_on_the_results": {"notes": ["Every transition is moved up by 0.60 eV, which makes the least direct gap 1.99 eV, as in HSE06. That is also its band gap.", "The transition across r²SCAN+rVV10's least direct gap, at the zone-boundary point k = (0, 1, 0), is forbidden or nearly so: its Kane energy 2|p|²/m is under 0.01 eV. The first transition at that point whose mean Kane energy is 1 eV or more lies 2.51 eV higher.", "Some polarisation reaches 1 per μm at 2.23 eV, and at 2.43 eV all of them do, a spread of 0.21 eV. The first polarisation lies along b and the last at 4° from c, 90° apart.", "Up to 9 eV, the mean ε₂, smoothed, has a peak of 11 at 5.8 eV.", "Light of 589 nm lies above the direct gap, so the index there is the real part of a complex one, which we haven't tested and which can change fast with the wavelength. The mean index rises by 0.3292 from 656 to 486 nm, for an Abbe number of 6.1, which doesn't count, since the crystal absorbs at or near those wavelengths.", "Sunlight (AM1.5G) offers 14.8 mA/cm² above the band gap of 1.99 eV, of which a film 500 nm thick on a mirror, with no reflection at its front, absorbs 10.0. With only the radiative loss of a perfect absorber with that gap, a film's efficiency would be 15.5%."]}, "run_times": {"this_property": ["HSE06 single point with band energies (18 atoms, 36 k-points, bands at 6 k-points): 50 s on 32 vCPUs (AMD EPYC).", "r²SCAN+rVV10 single point with independent-particle optics, 2 runs (18 atoms, 36 k-points): 56 s (1 k-point for the optics, 28 empty bands) and 28 min (87 empty bands) on 4 vCPUs (AMD EPYC).", "Together these used 2.4 vCPU-hours."]}}